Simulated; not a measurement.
{"formula": "TiNiRhSn", "space_group": "I-4m2", "property": "plasma frequency and Fermi velocity", "method": {"name": "r²SCAN", "program": "The DFT code and BoltzTraP2 26.3.1", "known_error": "In our tests on 28 metals, its plasma frequencies missed the measured ones by 13% in the median and were mostly too high, most of all in the magnets Fe and FeSn, at 1.7 and 2.6 times the measured."}, "notes": ["BoltzTraP2 interpolated the bands from 834 irreducible k-points. The sums over the Fermi surface are at 300 K, without spin–orbit coupling. The plasma frequency is Drude's, unscreened. All electrons are taken to have one mean free path λ, which isn't calculated. Correlations that make electrons heavier are left out.", "These are the figures of the magnetic order that is given, and can change much with that order.", "The remaining notes are on the crystal's structure and ground state.", "r²SCAN can give a metal moments that are too large, or that the real one lacks, and can choose the wrong order."], "caution": "Some of these results are doubtful; see the notes after them.", "values": {"plasma_frequency_eV": 1.48, "rms_fermi_velocity_1e5_m_per_s": 2.65, "resistivity_times_mean_free_path_1e-16_ohm_m2": 65.7, "lowest_plasma_frequency_eV": 1.1, "highest_plasma_frequency_eV": 2.03, "resistivity_times_mean_free_path_along_best_axis_1e-16_ohm_m2": 39.7, "resistivity_times_mean_free_path_along_worst_axis_1e-16_ohm_m2": 97.7, "spin_polarisation_of_current_percent": -49}, "structure": {"cell": {"a": 4.121, "c": 7.038}, "sites": [["Ti", "2a", 0, 0, 0], ["Ni", "2c", 0, 0.5, 0.25], ["Rh", "2d", 0, 0.5, 0.75], ["Sn", "2b", 0, 0, 0.5]], "relaxed_in": "r²SCAN", "starting_structure": "a calculated one from the Alexandria database"}, "ground_state": {"method": "r²SCAN", "program": "dft", "energy_above_hull_meV_per_atom": 68, "magnetic_order": "ferromagnetic"}, "notes_on_the_results": {"notes": ["The plasma frequency is 1.10 eV in the ab plane and 2.03 along c, with a root mean square of 1.48.", "The resistivity times λ is 97.7 × 10⁻¹⁶ Ω m² in the ab plane and 39.7 along c, with a harmonic mean of 65.7.", "The mean plasma frequency is 0.75 eV for the majority spin and 1.28 eV for the minority spin, which add in squares. In these sums the two spins have 0.06 and 0.12 states per eV and atom, with root-mean-square velocities of 2.38 and 2.77 × 10⁵ m/s. With one relaxation time, the current's spin polarisation is 49%, in favour of the minority spin.", "In this method it has few carriers, whose number rests on a slight overlap of the bands, so these figures are only rough."]}, "run_times": {"this_property": ["r²SCAN single point with band energies, 5 runs (4 atoms, 3,456 k-points, spin-polarised): from 21 s (bands at 126 k-points) to 46 s (bands at 834 k-points) on 16 vCPUs (Intel Xeon), summing to 2.4 min.", "BoltzTraP2, band interpolation and Boltzmann transport, 3 runs (4 atoms, 9 bands): from 5 s (126 irreducible k-points) to 7 s (834 irreducible k-points) on 4 vCPUs (AMD EPYC), summing to 17 s.", "Together these used 39 vCPU-minutes."]}}